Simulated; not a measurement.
{"formula": "MnSn5Br12", "space_group": "C2/m", "property": "magnetic ground state among collinear orders", "method": {"name": "r²SCAN+U+rVV10 (U = 1.7 eV on Mn)", "program": "dft", "known_error": "On oxides and halides with a U in our tests, it told rightly whether a magnet has a net moment or is an antiferromagnet in 158 of 184, missed measured ordered moments by 0.3 μB on average, and gave an order to 10 of 11 that really have none. Its competing phases and elements may have used any of our builds. Put on one zero, their energies agreed within 0.13 meV per atom in nine of ten, but about one magnetic run in fifty ended in another state."}, "notes": ["The moments are spins alone, and a site's is that within a sphere whose radius is about 0.4 of its atom's shortest bond.", "The values with spin–orbit coupling rest on a further run, with no atom moved and the spins started along c. All the others leave it out.", "In our tests on five chlorides and bromides, the gap in r²SCAN with a U was up to 1.5 eV too narrow."], "caution": "Some of these results are doubtful; see the notes after them.", "structure": {"cell": {"a": 7.341, "b": 12.707, "c": 12.829, "beta": 78.95}, "sites": [["Mn", "2a", 0, 0, 0], ["Sn", "2d", 0, 0.5, 0.5], ["Sn", "4g", 0, 0.3333, 0], ["Sn", "4h", 0, 0.1663, 0.5], ["Br", "4i", 0.2158, 0, 0.3633], ["Br", "4i", 0.3454, 0, 0.8763], ["Br", "8j", 0.1108, 0.1523, 0.1236], ["Br", "8j", 0.2105, 0.3317, 0.3647]], "relaxed_in": "r²SCAN+U+rVV10 (U = 1.7 eV on Mn)", "starting_structure": "a calculated one from the Alexandria database"}, "values": {"magnetic_order": "ferromagnetic", "kind_of_order_is_decided_in_this_method": false, "net_moment_μB_per_formula_unit": 5.0, "magnetisation_T": 0.099, "site_moments_μB": {"Mn": 4.58}, "with_spin_orbit": {"sizes_of_spin_moments_μB": {"Mn": 4.57}, "net_spin_moment_μB_per_formula_unit": 5.0}, "without_it_on_the_same_k_points": {"sizes_of_spin_moments_μB": {"Mn": 4.58}, "net_spin_moment_μB_per_formula_unit": 5.0}, "list_of_orders": [{"order": "spins opposed in 2/3 of the Mn–Mn pairs at 7.34 Å and none at 12.83 Å", "energy_meV_per_magnetic_atom": -0.3}, {"order": "spins opposed in 2/3 of the Mn–Mn pairs at 7.34 Å and all at 12.83 Å", "energy_meV_per_magnetic_atom": -0.3}, {"order": "spins opposed in none of the Mn–Mn pairs at 7.34 Å and all at 12.83 Å", "energy_meV_per_magnetic_atom": 0.0}, {"order": "parallel spins", "energy_meV_per_magnetic_atom": 0}]}, "ground_state": {"method": "r²SCAN+U+rVV10", "program": "dft", "energy_above_hull_meV_per_atom": 48}, "notes_on_the_results": {"notes": ["By their coarse meshes of k-points, the list's energies can be several meV off.", "The magnetic order is undecided, since the lowest states are too close to rank with confidence. One of them has opposed spins and no net moment, and the values are for another. The spins lie 7.3 Å or more apart and hardly couple, so they would be paramagnetic at all but the lowest temperatures.", "No state is clearly lower than this one, of those found from ten collinear starts. The list's distances and energies, per Mn, are from rougher runs with fewer k-points, on the structure relaxed from parallel spins. With the full k-points, and relaxed only where that promised a gain, the best other state lies 0.3 meV per Mn lower. That is so slight that parallel spins are shown by convention."]}}